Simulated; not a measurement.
{"formula": "Na2Ba5Br12", "space_group": "C2/m", "property": "Bader charges", "method": {"name": "r²SCAN+rVV10, with Bader's analysis of the density", "program": "our DFT code", "known_error": "In our tests on over 100 crystals, our DFT code's and VASP's mean charges of an element differed by 0.01 e in the median, and by about 0.3 e at most, in perchlorates, where our DFT code's match a calculation with all the electrons."}, "notes": ["A Bader charge is not an oxidation state: in a salt it's usually smaller, and in an alloy it also counts how the atoms share the space.", "Our own script averages the atoms' charges, and gives any maximum of the density on a bond between two like atoms of a non-metal or metalloid to those atoms.", "The remaining notes are on the crystal's structure and ground state.", "The gap of a halide in r²SCAN+rVV10 is typically 25 to 35% too narrow, by our tests."], "structure": {"cell": {"a": 17.752, "b": 8.082, "c": 10.293, "beta": 106.93}, "sites": [["Na", "4g", 0, 0.2392, 0], ["Ba", "2c", 0, 0, 0.5], ["Ba", "4i", 0.3091, 0, 0.655], ["Ba", "4i", 0.3175, 0, 0.1551], ["Br", "4i", 0.0143, 0, 0.8051], ["Br", "4i", 0.4966, 0, 0.7893], ["Br", "8j", 0.1538, 0.2512, 0.5716], ["Br", "8j", 0.1714, 0.2555, 0.0927]], "relaxed_in": "r²SCAN+rVV10", "starting_structure": "a calculated one from the Alexandria database"}, "values": {"mean_charges_e": {"Na": 0.87, "Ba": 1.58, "Br": -0.8}, "mean_basin_volumes_Å3": {"Na": 9.3, "Ba": 28.4, "Br": 43.4}}, "ground_state": {"method": "r²SCAN+rVV10", "program": "our DFT code", "energy_above_hull_meV_per_atom": 80, "magnetic_order": "none"}, "notes_on_the_results": {"notes": ["The basins leave out 4% of the cell, where the density is under 0.001 electrons per bohr³."]}, "run_times": {"this_property": ["Our DFT code, r²SCAN+rVV10 single point with Bader charges (19 atoms, 60 k-points): 29 s on 16 vCPUs (Intel Xeon)."]}}